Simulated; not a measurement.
{"formula": "Sr2OSe", "space_group": "P2_1/c", "property": "Bader charges", "method": {"name": "r²SCAN+rVV10, with Bader's analysis of the density", "program": "our DFT code", "known_error": "In our tests on over 100 crystals, our DFT code's and VASP's mean charges of an element differed by 0.01 e in the median, and by about 0.3 e at most, in perchlorates, where our DFT code's match a calculation with all the electrons."}, "notes": ["A Bader charge is not an oxidation state: in a salt it's usually smaller, and in an alloy it also counts how the atoms share the space.", "Our own script averages the atoms' charges, and gives any maximum of the density on a bond between two like atoms of a non-metal or metalloid to those atoms.", "The remaining notes are on the crystal's structure and ground state.", "The gap in r²SCAN+rVV10 is typically 20 to 30% too narrow, by our tests."], "caution": "The crystal's structure or ground state is in some doubt; see the notes after the results.", "structure": {"cell": {"a": 7.481, "b": 7.934, "c": 6.764, "beta": 104.98}, "sites": [["Sr", "4e", 0.0597, 0.1196, 0.2323], ["Sr", "4e", 0.3691, 0.7497, 0.9668], ["O", "4e", 0.138, 0.6658, 0.6401], ["Se", "4e", 0.3144, 0.0799, 0.6926]], "relaxed_in": "r²SCAN+rVV10", "starting_structure": "a calculated one from the Alexandria database"}, "values": {"mean_charges_e": {"Sr": 1.51, "O": -1.52, "Se": -1.5}, "mean_basin_volumes_Å3": {"Sr": 18.6, "O": 18.5, "Se": 41.3}}, "ground_state": {"method": "r²SCAN+rVV10", "program": "our DFT code", "energy_above_hull_meV_per_atom": 93, "magnetic_order": "none"}, "notes_on_the_results": {"notes": ["The remaining notes are on the crystal's structure and ground state.", "Another structure of this formula, one from Alexandria in space group P4/nmm, lies 21 meV per atom below the crystal."]}, "run_times": {"this_property": ["Our DFT code, r²SCAN+rVV10 single point with Bader charges (16 atoms, 120 k-points): 15 s on 16 vCPUs (AMD EPYC)."]}}